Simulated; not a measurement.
{"formula": "Sr3V2O8", "space_group": "R-3m", "property": "a calculation that gave no result", "of": {"calculation": "a search for hops in a learned potential", "settings": {"ion": "O", "by": "interstitial"}}, "method": {"name": "a search for hops in a learned potential, for the crystal as relaxed in r²SCAN", "program": "UPET 0.3.1, and the DFT code"}, "notes": ["The remaining notes are on the crystal's structure and ground state.", "In our tests on thirteen oxides of pentavalent V, the gap in r²SCAN was from 13% narrower than the measured one to 30% wider, and more often wider."], "structure": {"cell": {"a": 5.609, "c": 20.119}, "sites": [["Sr", "3a", 0, 0, 0], ["Sr", "6c", 0, 0, 0.202], ["V", "6c", 0, 0, 0.4061], ["O", "6c", 0, 0, 0.322], ["O", "18h", 0.1659, 0.8341, 0.5652]], "relaxed_in": "r²SCAN", "starting_structure": "a measured one from the Crystallography Open Database"}, "ground_state": {"method": "r²SCAN", "program": "dft", "energy_above_hull_meV_per_atom": 0, "magnetic_order": "none"}, "notes_on_the_results": {"notes": ["No barrier is given for interstitial O, since the search in the learned potential failed to reach the saddle of a hop that may decide the barrier, and a second search, in PET-OMat, gave no sound path either. So DFT had no sound path to calculate. The search ran in the learned potential PET-MAD, in a supercell of 52 atoms that repeats every 9.3 Å, with the crystal's lattice held. The interstitial and its saddles were then relaxed again in a cell of 312 atoms (14.9 Å), whose energies are given. The potential has no notion of charge. In PET-MAD the perfect supercell is slightly unstable: relaxed from small random shifts, its atoms end up to 0.27 Å from their sites, and its energy falls by 0.8 meV per atom, or 0.04 eV in all. The hops are those of the distorted supercell, with one of each kind standing for the rest. The interstitial can rest in several forms. Form A is at (0.15, 0.07, 0.32), with 1 V at 1.88 Å and 1 O at 1.48 Å. Form B, which is 0.13 eV higher, is at (0.03, 0.33, 0.06), with 1 V at 1.94 Å and 1 O at 1.47 Å. Energies are counted from the interstitial's lowest form. The interstitial's lowest hops are one from form A to form A, of 0.72 Å, with its saddle at 0.09 eV; one from form B to form B, in which 2 atoms move together, by 1.14 and 1.14 Å, at 0.42 eV; one from form B to form B, in which 2 atoms move together, by 3.59 and 1.14 Å, at 0.48 eV in the smaller cell; one from form A to form A, of 2.95 Å, at 0.89 eV in the smaller cell; one from form A to form A, of 3.02 Å, at 0.91 eV in the smaller cell. A saddle that is given only for the smaller cell couldn't be followed into the larger. Of 40 candidate hops, 8 were followed to a saddle. As the potential relaxes them, without DFT, the hops that it followed to a saddle cross the crystal in the ab plane at 0.89 eV, which is at best an upper limit. That figure doesn't count as a value. Halfway along, and roughly relaxed by the potential in the smaller cell, one hop whose saddle wasn't reached lies at 0.23 eV. The search broke down there, so that is no result. Every barrier, place, length and energy here, but the perfect crystal's, comes from structures that the learned potential relaxed and DFT didn't. Fixed settings of the search for hops, unless a run says otherwise: BFGS relaxes the defect's forms to 0.015 eV/Å or for 150 steps, whichever comes first. A band starts with 5 to 9 images between its ends, and has springs of 1 eV/Å² and the improved tangent. FIRE moves it to 0.3 eV/Å or for 25 steps, and then, with its top image climbing and looser limits for the others, to 0.04 eV/Å or for 80 steps. A band that passes a resting place is split there. A top image that hasn't settled is then moved on its own, by BFGS. A hop is given up if its ends relax to other places, if over 0.12 eV/Å is left on its top image, or if an atom jumps over 2.2 Å between images. In a larger cell BFGS relaxes each form and saddle to 0.01 eV/Å or for 110 steps, with a saddle kept from moving along its band. Any band still running 120 minutes into the search is stopped, and so is any relaxation at 180 minutes. Within one search, any second potential only recalculates the energies, with no atom moved, and its figures aren't given here."]}, "run_times": {"this_calculation": ["The learned potential PET-MAD, relaxations and nudged elastic bands for an interstitial's hops (53 atoms, at least 8 paths, minima and saddles relaxed again with 313 atoms): 67 min on 16 vCPUs (AMD EPYC).", "The learned potential PET-OMat, relaxations and nudged elastic bands for an interstitial's hops (53 atoms, at least 6 paths, minima and saddles relaxed again with 313 atoms): 47 min on 16 vCPUs (AMD EPYC).", "Together these used 30 vCPU-hours."]}}